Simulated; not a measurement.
{"formula": "CaLa2HfO6", "space_group": "R3", "property": "piezoelectric response", "method": {"name": "r²SCAN, from the Berry phases and stresses of strained cells, the Born charges and the vibrations at Γ, at 0 K", "program": "dft", "known_error": "In our tests of r²SCAN on three crystals like wurtzite, d₃₃ was 2 to 20% from the measured one, and a soft crystal's coefficients, or those whose electrons' and atoms' parts largely cancel, can be much further off."}, "notes": ["The coefficients are the independent ones of one domain, in Voigt's notation, with x along a and y in the plane of a and b. e is for a held strain, and d for a free crystal. Both change sign in the inverted crystal.", "The values leave out spin–orbit coupling.", "The remaining notes are on the crystal's structure and ground state.", "The gap in r²SCAN is typically 20 to 30% too narrow, by our tests."], "values": {"largest_longitudinal_e_C_per_m2": 2.21, "largest_longitudinal_d_pC_per_N": 19.0, "largest_shear_d_pC_per_N": 15.3, "size_of_hydrostatic_d_pC_per_N": 16.0, "largest_longitudinal_g_mV_m_per_N": 78.3, "largest_thickness_coupling_k2_percent": 15.9, "largest_shear_thickness_coupling_k2_percent": 6.0, "largest_clamped_film_e31f_C_per_m2": 0.46, "largest_harvesting_figure_GPa": 1.0, "e_C_per_m2": {"e11": -0.13, "e14": -0.04, "e15": -0.54, "e22": -0.1, "e31": -0.7, "e33": -2.21}, "d_pC_per_N": {"d11": -0.6, "d14": -0.5, "d15": -9.1, "d22": -0.9, "d31": 1.5, "d33": -19.0}, "elastic_constants_GPa": {"C11": 245, "C12": 118, "C13": 66.3, "C33": 127, "C44": 59.0, "C14": 1.8, "C15": 6.5}}, "structure": {"cell": {"a": 5.916, "c": 14.684}, "sites": [["Ca", "3a", 0, 0, 0], ["La", "3a", 0, 0, 0.2313], ["La", "3a", 0, 0, 0.73], ["Hf", "3a", 0, 0, 0.5034], ["O", "9b", 0.0325, 0.7429, 0.597], ["O", "9b", 0.0631, 0.3349, 0.1027]], "relaxed_in": "r²SCAN", "starting_structure": "a calculated one from the Alexandria database"}, "ground_state": {"method": "r²SCAN", "program": "dft", "energy_above_hull_meV_per_atom": 27, "magnetic_order": "none"}, "notes_on_the_results": {"notes": ["The longitudinal e is largest in size along c, at −2.21 C/m². Of that, +0.13 comes from the electrons with the atoms held, and −2.34 from the atoms' shifts, to which the vibration at 145 cm⁻¹ (64% La, 20% O and 11% Hf, by kinetic energy) gives −2.05.", "A plate's most nearly longitudinal thickness vibration has a coupling k² of up to 15.9%, with the plate's normal along c. Along it, the static permittivity with the cell held is 23.0, and the stiffness against stretching is 127 GPa. A shear thickness vibration's k² is up to 6.0%, with the normal along (x, y, z) = (0.60, 0.44, 0.67). Its motion is along (x, y, z) = (−0.39, −0.36, 0.85), with an e of 0.80 C/m² in size and a stiffness at zero field of 53.8 GPa. The static permittivity along that normal is 21.4.", "In a film that its substrate holds in the plane, the transverse coefficient e₃₁,f, which is the charge on its faces for a stretch in the plane, is up to 0.46 C/m² in size, with the film's normal along (x, y, z) = (0.05, 0.00, 1.00). With that normal, e₃₁,f is +0.46 C/m² for a stretch along (x, y, z) = (0.27, 0.96, −0.01), against +0.44 for one across that. Of the +0.46, −0.11 comes from the electrons with the atoms held, and +0.57 from the atoms' shifts, to which the vibration at 145 cm⁻¹ (64% La, 20% O and 11% Hf, by kinetic energy) gives +0.65. The harvesting figure e₃₁,f²/ε is up to 1.0 GPa, with the normal along (x, y, z) = (0.26, 0.77, 0.59), where e₃₁,f is 0.45 C/m² in size and the film's relative permittivity is 22.8.", "In size, the largest longitudinal d is 19.0 pC/N, along c. The largest voltage coefficient g of a plate with electrodes on its faces, which is d over the free crystal's permittivity, both along its normal, is 78.3 mV m/N, along c. The largest shear coefficient of any cut is 15.3 pC/N in size, with the field along (x, y, z) = (0.49, 0.49, 0.72), and the shear in a plane that contains the field. The hydrostatic coefficient, which is the polarisation that an equal pressure on all sides gives, is 16.0 pC/N in size. For a field along the polar axis, in whichever sense gives the larger result, the least of the three principal strain coefficients is −1.5 pC/N.", "The remaining notes are on the crystal's structure and ground state.", "The crystal lies 27 meV per atom above another structure of this formula, one from OQMD in space group P2_1/c."]}, "run_times": {"this_property": ["r²SCAN DFPT Γ-point phonons, permittivity and Born charges with their ground state (10 atoms, 4×4×4 k-mesh, further k-points of its own for the field's response): 23 s on 16 vCPUs (Intel Xeon).", "r²SCAN single point with Berry-phase polarisation, 5 runs (10 atoms, 5×5×5 k-mesh): 20 to 48 s each on 4 vCPUs (Intel Xeon), summing to 3.1 min.", "Together these used 19 vCPU-minutes."]}}